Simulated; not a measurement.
{"formula": "AgBiO(SeO4)", "space_group": "C2/c", "property": "spin–orbit splittings at the band edges", "method": {"name": "r²SCAN with spin–orbit coupling", "program": "dft", "known_error": "In our tests on 11 semiconductors with no atom heavier than tellurium, r²SCAN's split-off energies were typically 5% under the measured ones (in Carrier and Wei, arXiv:cond-mat/0403409), while its gaps are usually too narrow, and its spin splittings have had only one test against measurement (Sakano et al., arXiv:1205.3005)."}, "notes": ["The bands, and so the gap, were made self-consistent with spin–orbit coupling, with no atom moved.", "The crystal has an inversion, which with time reversal keeps every level twofold, so no band's spins are split.", "Coordinates of k are in the reciprocal axes of the conventional cell.", "The remaining notes are on the crystal's structure and ground state.", "r²SCAN puts Cu's and Ag's filled d levels too high, so such a compound's gap is typically 0.8 to 1.5 eV too narrow, and can close.", "With spin–orbit coupling a gap in r²SCAN is usually too narrow, so it needn't be nearer the real one than the gap without."], "structure": {"cell": {"a": 7.88, "b": 9.309, "c": 8.141, "beta": 116.94}, "sites": [["Ag", "4e", 0, 0.323, 0.25], ["Bi", "4a", 0, 0, 0], ["Se", "4e", 0, 0.6623, 0.25], ["O", "4e", 0, 0.0947, 0.25], ["O", "8f", 0.0931, 0.2374, 0.6445], ["O", "8f", 0.1621, 0.4478, 0.9007]], "relaxed_in": "r²SCAN", "starting_structure": "a calculated one from the Alexandria database"}, "values": {"r²SCAN_gap_without_the_coupling_eV": 1.04, "r²SCAN_gap_with_the_coupling_eV": 0.82, "valence_top_at": "near k = (0.01, 0.86, 0)", "conduction_bottom_at": "Γ", "valence_spin_splitting_meV": 0, "valence_spin_splitting_coefficient_α_eV_Å": 0, "conduction_spin_splitting_meV": 0, "conduction_spin_splitting_coefficient_α_eV_Å": 0}, "ground_state": {"method": "r²SCAN", "program": "dft", "energy_above_hull_meV_per_atom": 126, "magnetic_order": "none"}, "notes_on_the_results": {"notes": ["Without the coupling, neither edge is a threefold level that lies clear of the other bands, so no split-off energy is given."]}, "run_times": {"this_property": ["r²SCAN+SOC single point with band energies (16 atoms, 36 k-points, with a search for the band edges over many further k-points): 30 s on 16 vCPUs (AMD EPYC)."]}}